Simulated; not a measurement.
{"formula": "Zr3Ti4", "space_group": "P6_3/m", "property": "optical response and colour of a metal", "method": {"name": "r²SCAN", "program": "dft", "known_error": "In our tests on 21 metals, its reflectance near 633 nm missed the measured one by 4 percentage points in the median, but by 19 to 28 in copper, TiN and AuAl₂, and in an earlier test by 38 in VN."}, "notes": ["The spectrum is that of independent particles, without local fields or spin–orbit coupling. The free electrons' damping isn't calculated, but taken as 0.1 eV. The transitions between bands are smeared by 0.1 eV, and their lifetimes, which would smooth peaks and dips, are left out.", "A reflectance is a flat surface's at normal incidence, and the colour is that of its mirror reflection in daylight. They and ε are means over polarisations. The film is free-standing and has that mean ε, and the sunlight is AM1.5G. The sphere is far smaller than the wavelength, and a value for a range is a mean over photon energy.", "The lowest plasmon is taken as the first energy at which ε₁ rises through zero with an ε₂ under 2, or under 5 if that zero is sharp. The strongest peak of energy loss can lie far higher. Over 8 eV ε₁ often grazes zero, so the plasmon can be many eV wide, and another zero could have counted. Its energy hasn't been tested against measurement."], "values": {"unscreened_plasma_energy_of_free_electrons_eV": 2.28, "least_unscreened_plasma_energy_over_polarisations_eV": 2.1, "polarisation_of_plasmon_and_onset": "along c", "lowest_plasmon_eV": 9.45, "interband_onset_eV": null, "reflectance_percent": {"450 nm": 60, "550 nm": 59, "633 nm": 61, "650 nm": 60}, "permittivity_at_633_nm": {"ε1": -2.2, "ε2": 29}, "interband_ε2": {"0.5 eV": 61, "0.75 eV": 74, "1 eV": 54, "1.25 eV": 41, "1.5 eV": 37, "2 eV": 29, "3 eV": 16, "5 eV": 7.1}, "plasmonic_quality_−ε1/ε2_at_633_nm": 0.07, "colour_CIELAB": {"L*": 82, "a*": 1, "b*": 0, "C*": 1}, "sunlight_absorbed_by_an_opaque_piece_percent": 37, "daylight_through_a_10_nm_film_percent": 17, "width_of_hyperbolic_range_eV": 0.0, "absorption_of_a_small_sphere_in_water_um2_per_um3": {"400 to 700 nm": 12, "700 to 1350 nm": 3.7}, "mean_interband_ε2_from_800_to_2500_nm": 54}, "structure": {"cell": {"a": 8.212, "c": 4.779}, "sites": [["Zr", "6h", 0.061, 0.2589, 0.25], ["Ti", "2c", "1/3", "2/3", 0.25], ["Ti", "6h", 0.5038, 0.3965, 0.25]], "relaxed_in": "r²SCAN", "starting_structure": "a calculated one from the Open Quantum Materials Database"}, "ground_state": {"method": "r²SCAN", "program": "dft", "energy_above_hull_meV_per_atom": 55, "magnetic_order": "none"}, "notes_on_the_results": {"notes": ["The free electrons' plasma energy is 2.28 eV (2.1 across c and 2.6 along c). The plasmon is given for light polarised along c, where the crystal conducts best. That polarisation's ε₁ first rises through zero at 0.34 eV, but with an ε₂ of 97 that is too damped to count as a plasmon. The lowest zero that is sharp, or has little loss, is the plasmon at 9.45 eV.", "Up to 8 eV, the mean ε₂ of the transitions between bands has a local peak of 3.7 at 7.6 eV. For light polarised along c, the ε₂ of the transitions between bands is already over 1 at 0.3 eV, the lowest energy that is looked at, so no onset is given. A clear window, in which it stays under 1 just above the plasmon, is looked for only where the plasmon lies under 5 eV.", "At 633 nm, by axis, ε is 0.64 + 29i across c and −7.8 + 29i along c. Depending on the polarisation, it reflects 59% across c and 65% along c, a contrast of 5 points by the unrounded values.", "The absorption of a small sphere of it in water has no strong, clear peak between 0.5 and 5 eV, but rises to 68 μm² per μm³ by 5 eV. The sphere's plasmon needs ε₁ near −3.5 and a small ε₂.", "From 0.98 eV to 1.51 eV, ε₁ is negative for one polarisation and positive for another, and that is the widest of several such stretches. But to count as hyperbolic it has to be larger in size than ε₂ in both, and no such range is 0.05 eV wide. Within that stretch it comes nearest at 1.28 eV, where ε is 5.3 + 38i across c and −8.7 + 45i along c."]}, "run_times": {"this_property": ["r²SCAN single point with independent-particle optics (14 atoms, 243 k-points, 237 bands, k·p interpolation between the k-points): 3.0 min on 4 vCPUs (Intel Xeon)."]}}